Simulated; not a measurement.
{"formula": "Sr3P2F", "space_group": "C2/c", "property": "effective masses", "method": {"name": "r²SCAN+rVV10 without spin–orbit coupling or phonons, as the bare bands' conductivity masses, averaged over each edge's carriers at 300 K", "program": "The DFT code and BoltzTraP2 26.3.1", "known_error": "In our tests against HSE06 with spin–orbit coupling, r²SCAN's mean masses were 8% off for the electrons of 12 semiconductors and 13% off for the holes of nine, which were mostly too light."}, "notes": ["A carrier's mass is the harmonic mean over directions.", "The distance to the next band is the least at one k-point, among the states within 0.1 eV of the edge.", "Coordinates of k are in the reciprocal axes of the conventional cell.", "The remaining notes are on the crystal's structure and ground state.", "The gap in r²SCAN+rVV10 is typically 20 to 30% too narrow, by our tests."], "caution": "Some of these results are doubtful; see the notes after them.", "values": {"electron_mass_mₑ": 1.4, "electron_masses_by_direction_mₑ": {"at 14° from [101]": 0.6, "at 28° from a": 2.4, "along b": 36}, "electron_density_of_states_mass_mₑ": 3.2, "effective_density_of_conduction_states_at_300_K_per_cm3": 1.4e+20, "conduction_bottom_at": "near k = (0.48, 0, −0.47)", "distance_to_the_next_conduction_band_eV": 0.28, "hole_mass_mₑ": 2.7, "hole_masses_by_direction_mₑ": {"along b": 1.7, "at 18° from the normal to the bc plane": 2.7, "at 18° from c": 6.4}, "hole_density_of_states_mass_mₑ": 3.7, "effective_density_of_valence_states_at_300_K_per_cm3": 1.8e+20, "valence_top_at": "near k = (0.09, 0, −0.4)", "distance_to_the_next_valence_band_eV": 0.0}, "structure": {"cell": {"a": 6.181, "b": 14.346, "c": 14.397, "beta": 100.33}, "sites": [["Sr", "4e", 0, 0.0017, 0.25], ["Sr", "4e", 0, 0.6168, 0.25], ["Sr", "8f", 0.1758, 0.3135, 0.3734], ["Sr", "8f", 0.2411, 0.0862, 0.013], ["P", "8f", 0.1418, 0.192, 0.8146], ["P", "8f", 0.2372, 0.1069, 0.4251], ["F", "8f", 0.2071, 0.4943, 0.3402]], "relaxed_in": "r²SCAN+rVV10", "starting_structure": "a calculated one from the Alexandria database"}, "ground_state": {"method": "r²SCAN+rVV10", "program": "dft", "energy_above_hull_meV_per_atom": 86, "magnetic_order": "none"}, "notes_on_the_results": {"notes": ["HSE06 puts the valence top at Γ, so the holes' masses may differ from these."]}, "run_times": {"this_property": ["r²SCAN+rVV10 single point with band energies, 6 runs (24 atoms, 16 k-points): from 10 s (bands at 9 k-points) to 49 s (bands at 320 k-points) on 16 vCPUs (AMD EPYC), summing to 3.1 min.", "r²SCAN+rVV10 single point with band energies (24 atoms, 16 k-points, bands at 2 k-points): 18 s on 4 vCPUs (AMD EPYC).", "BoltzTraP2, band interpolation and Boltzmann transport (24 atoms, 8 bands, 493 irreducible k-points): 12 s on 4 vCPUs (Intel Xeon).", "Together these used 52 vCPU-minutes."]}}